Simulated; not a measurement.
{"formula": "Yb2O3", "space_group": "Ia-3", "property": "relaxed structure and formation energy", "method": {"name": "r²SCAN", "program": "our DFT code", "known_error": "On oxides and halides in our tests, it missed measured formation enthalpies by 0.07 eV per atom and volumes by 1% on average. Its competing phases and elements may have used any of our builds. Put on one zero, their energies agreed within 0.13 meV per atom in nine of ten, but about one magnetic run in fifty ended in another state."}, "notes": ["A learned potential took the relaxation's first steps, and DFT finished it. No distortion of lower symmetry was looked for, except any that an order of spins or orbitals brings, so the crystal may be unstable against one.", "The values with spin–orbit coupling rest on a further run, with no atom moved and the spins started along c. All the others leave it out. In our tests on six compounds, our DFT code and VASP differed by 0.01 eV per atom on average in the coupling's effect on the formation energy.", "The hull is built from a list of measured and predicted phases of these elements, in the same method. Most of those were relaxed by a learned potential and then loosely by DFT, which in a few left the potential's cell as it was.", "A label such as Yb1 counts that element's sites, in the structure's order.", "The formation energy is relative to fcc Yb and O₂ molecules.", "r²SCAN binds trivalent Yb too weakly, by about 0.6 eV for each Yb atom beyond its usual error, and divalent YbCl₂ by 0.4, in our tests against measurement. It also puts Yb's filled 4f levels too high, which narrows the gap of a compound of divalent Yb or closes it.", "Beside the open 4f shell of trivalent Ce, Eu or Yb, the gap in r²SCAN usually opens at the 4f levels, and was 4 to 8 times too narrow in our tests on five oxides.", "With spin–orbit coupling a gap in r²SCAN is usually too narrow, so it needn't be nearer the real one than the gap without.", "r²SCAN can choose the wrong magnetic order, or give one to a crystal that really has none."], "caution": "Some of these results are doubtful; see the notes after them.", "values": {"formation_energy_eV_per_atom": -3.469, "energy_above_hull_meV_per_atom": 0, "cohesive_energy_eV_per_atom": 5.98, "band_gap_eV": 0.61, "gap_is_direct": false, "least_direct_gap_eV": 0.7, "density_g_per_cm3": 9.29, "volume_Å3_per_atom": 14.09, "magnetic_order": "ferrimagnetic", "kind_of_order_is_decided_in_this_method": false, "net_moment_μB_per_formula_unit": 1.0, "formation_energy_with_spin_orbit_eV_per_atom": -3.517, "band_gap_with_spin_orbit_eV": 0.46, "dimensions_of_bonding": 3, "is_polar": false, "nearest_neighbours_Å": {"Yb–O": 2.2}, "neighbours": {"Yb1": "6 O at 2.24 Å [YbO₆ octahedron, angles 80 to 100°]", "Yb2": "6 O (2 at 2.20, 2 at 2.24 and 2 at 2.28 Å)", "O": "4 Yb (1 at 2.20, 2 at 2.24 and 1 at 2.28 Å)"}, "shortest_distances_of_other_pairs_Å": {"Yb–Yb": 3.45}, "lowest_mixture_of_other_formulas": [{"formula": "Yb3O4", "space_group": "Pnma", "share_of_atoms": 0.525, "formation_energy_eV_per_atom": -3.452, "structure_is_from": "the Materials Project"}, {"formula": "Yb7O12", "space_group": "R-3", "share_of_atoms": 0.475, "formation_energy_eV_per_atom": -3.136, "structure_is_by_analogy": true}], "energy_above_that_mixture_meV_per_atom": -167}, "measured": ["Measured at an unlisted temperature: a = 10.428 Å (Heiba et al., Journal of Applied Crystallography 36, 1411, 2003; COD 2300542). The relaxed volume is 0.6% smaller. In the measured cell, the relaxed fractional coordinates put every atom within 0.02 Å of its measured place.", "The measured enthalpy of formation is −3.761 eV per atom, at 298 K, by combustion calorimetry, taken here to be of the form with space group Ia-3 (assessed by Zhang, thesis, 2016).", "The measured optical gap is 4.9 eV, at an unstated temperature, by optical measurements, taken here to be of the form with space group Ia-3 (quoted by Gillen et al., arXiv:1208.0503, 2012).", "The measured magnetic order is antiferromagnetic, in a non-collinear pattern, at low temperature (quoted by Springell et al., arXiv:2307.01018, 2023).", "The measured Néel temperature is 2.3 K (quoted by Avila et al., arXiv:cond-mat/0211288, 2002).", "The measured bulk modulus is 155 ± 8 GPa, extrapolated to zero porosity, at 0 °C, from a fit to compiled data, on polycrystals (assessed by Munro, Journal of Research of the National Institute of Standards and Technology, 2004).", "The measured isotropic Young's modulus is 199 GPa, extrapolated to zero porosity, at 0 °C, from a fit to compiled data, on polycrystals (assessed by Munro, Journal of Research of the National Institute of Standards and Technology, 2004). In a magnet, the spins and their domains can soften a measured modulus.", "The measured heat capacity is 23.08 J/(K·mol of atoms), at 298 K (quoted by the CRC Handbook of Chemistry and Physics, 2000).", "The measured standard entropy is 26.61 J/(K·mol of atoms), including 2R ln 2 per formula unit for ground-state degeneracy, at 298 K, from the low-temperature heat capacity (quoted by Zhang, thesis, 2016).", "The measured refractive index is 1.947, for light of 589.3 nm, by a small-prism technique, on a single-crystal fibre (Medenbach et al., Journal of Optics A: Pure and Applied Optics, 2001).", "A measured enthalpy of formation is usually for about 298 K, and from the elements in their standard states. It includes zero-point motion and the heat that the compound and its elements take up from 0 K, which a calculated formation energy leaves out.", "A real order can be non-collinear, or repeat over a longer distance than any of the few arrangements that are calculated.", "Measured: band gap 4.8 eV.", "Measured: band gap 5.2 eV.", "Measured: band gap 5.22 eV.", "Measured: band gap 4.9 eV.", "Measured: density 9.2 g/cm³ (cubic, 298 K).", "Measured: density 9170 kg/m³.", "Measured: formation enthalpy -1810 kJ/mol, or -3.76 eV/atom (C-type cubic (bixbyite), 298 K).", "Measured: formation enthalpy -1814.5 kJ/mol (cubic, 298 K).", "Measured: formation enthalpy -433.7 kcal/mol (body-centred cubic, 298 K).", "Measured: volume 14.18 Å³/atom (diffraction)."], "structure": {"cell": {"a": 10.407}, "sites": [["Yb", "8a", 0, 0, 0], ["Yb", "24d", 0.2825, 0, 0.25], ["O", "48e", 0.098, 0.1402, 0.6307]], "relaxed_in": "r²SCAN", "before_relaxation": {"source": "a measured one from the Crystallography Open Database", "space_group": "Ia-3", "cell": {"a": 10.428}, "sites": [["Yb", "8a", 0, 0, 0], ["Yb", "24d", 0.2824, 0, 0.25], ["O", "48e", 0.0965, 0.1414, 0.631]]}}, "notes_on_the_results": {"notes": ["The lowest orders that were compared lie within 1 meV per magnetic atom of each other, so in this method the crystal would order only below about 10 K, if at all, unless other pairs of spins couple more strongly.", "Through its 6 O, each Yb shares edges with 6 Yb, and corners with 6 Yb (Yb–O–Yb 124 to 125°).", "Only estimates put some other structures of this formula higher, so one may still be lower. They rest partly on a stored DFT result in our DFT code's r²SCAN+rVV10, shifted by a fit to the scale of our DFT code's r²SCAN, and partly on a structure that a learned potential relaxed, and DFT didn't. The nearest are in space groups C2/m and P-3m1, and are estimated to lie about 45 and 70 meV per atom higher.", "The relaxed crystal is itself among the listed phases, one from the Materials Project, and the Materials Project or the COD lists a sample in its space group.", "The magnetic order is undecided, since the lowest states are too close to rank with confidence.", "The gap depends on the order: in r²SCAN and on the same k-points, another state, with opposed spins and no net moment, has a gap that is 0.11 eV wider.", "The band gap is indirect, from H to Γ. Both edges of the gap belong to the minority spin. The least direct gap within one spin lies at Γ.", "Its band edges weren't searched for again with spin–orbit coupling, so its gap with that may be too wide."]}, "run_times": {"relaxation_and_ground_state": ["The learned potential PET-MAD, first guess at the structure, which DFT may not use (40 atoms): 13 s on 4 vCPUs (Intel Xeon).", "Our DFT code, r²SCAN single point (40 atoms, 3×3×3 k-mesh, spin-polarised): 38 s on 16 vCPUs (AMD EPYC).", "Our DFT code, r²SCAN single point, 3 runs (40 atoms, spin-polarised): from 3.2 min (32 k-points, light settings) to 6.8 min (4×4×4 k-mesh) on 4 vCPUs, summing to 14 min.", "Our DFT code, r²SCAN single point (80 atoms, 16 k-points, spin-polarised, light settings): 21 min on 32 vCPUs (Intel Xeon).", "Our DFT code, r²SCAN single point (80 atoms, 16 k-points, spin-polarised, light settings): 6.5 min on one H100 GPU.", "Our DFT code, r²SCAN relaxation (40 atoms, 32 k-points, spin-polarised, 6 steps): 13 min on 4 vCPUs (AMD EPYC 9R45).", "Our DFT code, r²SCAN single point (40 atoms, 32 k-points, light settings): 12 s on 4 vCPUs (AMD EPYC).", "Our DFT code, r²SCAN single point, 48 runs (40 atoms, spin-polarised): from 16 s (32 k-points, light settings) to 95 s (4×4×4 k-mesh) on 16 vCPUs, summing to 30 min.", "Our DFT code, r²SCAN single point, with its SCF unconverged (80 atoms, 16 k-points, spin-polarised, light settings): 4.1 min on one H100 GPU.", "Our DFT code, r²SCAN single point with band energies, 3 runs (40 atoms, spin-polarised): from 49 s (4×4×4 k-mesh, bands at 4 k-points) to 5.6 min (4×4×4 k-mesh, bands at 21 k-points) on 4 vCPUs, summing to 7.9 min.", "Our DFT code, r²SCAN+SOC single point with band energies (40 atoms, 3×3×3 k-mesh, bands at 9 k-points): 14 min on 4 vCPUs (Intel Xeon Platinum 8259CL).", "Together these used 23 vCPU-hours and 11 min of an H100."]}}